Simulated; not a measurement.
{"formula": "GaTaO4", "space_group": "Cmmm", "property": "orbital make-up of the electronic states", "method": {"name": "r²SCAN, with Löwdin's projections of the states", "program": "our DFT code", "known_error": "In our tests on 61 crystals, our DFT code and VASP agreed within 0.05 eV on a centre and 1 point on a share nine times in ten, but another choice of orbitals often changes a share by 10 to 60% of itself, and typically moves a centre by 0.1 eV, or by 0.3 for an early metal's d and 0.7 for a metal's p."}, "notes": ["Our DFT code projects the states on free atoms' orbitals, made orthogonal by Löwdin's method, and our own script averages over energy, so counts and shares are approximate.", "A shell's centre is the mean energy of the middle 80% of its filled states, over all its element's atoms, and its marks are the means around their 10% and 90% points. Its count includes its share of the bonds, so a formally empty shell has one too.", "What a shell has below the lowest energy that is counted, as in the 2s bands of N, O and F, is left out, so its count can be short.", "Energies are from the valence-band top, and states are counted down to −12 eV, or −17 for Ga 4s. A shell may have gaps between its marks, so its centre is a mean and needn't be a level. Weight in a distant band can pull a mark far out, and the centre too.", "The shares of the highest filled and the lowest empty state are means over any states that are degenerate with them. Those within 0.3 eV can differ, since a flatter band nearby can outweigh that state.", "The rest of the states lies in shells that aren't named, such as most elements' outer s, or in no orbital, as between the atoms. Most metals' empty p shells aren't projected on, so their neighbours' counts and shares take in part of that weight.", "These states are calculated without spin–orbit coupling, which would split Ta 5d.", "The remaining notes are on the crystal's structure and ground state.", "The gap in r²SCAN is typically 20 to 30% too narrow, by our tests."], "caution": "The crystal's structure or ground state is in some doubt; see the notes after the results.", "structure": {"cell": {"a": 6.472, "b": 6.667, "c": 3.025}, "sites": [["Ga", "2a", 0, 0, 0], ["Ta", "2c", 0.5, 0, 0.5], ["O", "4h", 0.1956, 0, 0.5], ["O", "4i", 0, 0.3061, 0]], "relaxed_in": "r²SCAN", "starting_structure": "a calculated one from the Alexandria database"}, "values": {"filled_shells": {"Ga 4s": {"electrons_per_atom": 0.5, "centre_eV": -6.05, "lower_mark_eV": -6.8, "upper_mark_eV": -3.1}, "Ga 4p": {"electrons_per_atom": 0.7, "centre_eV": -4.06, "lower_mark_eV": -5.8, "upper_mark_eV": -1.9}, "Ta 5d": {"electrons_per_atom": 2.3, "centre_eV": -4.19, "lower_mark_eV": -6.2, "upper_mark_eV": -2.1}, "O 2p": {"electrons_per_atom": 4.9, "centre_eV": -2.8, "lower_mark_eV": -5.6, "upper_mark_eV": -0.8}}, "shares_within_0.3_eV_of_the_valence_band_top_percent": {"O 2p": 99, "the rest": 1}, "shares_within_0.3_eV_of_the_conduction_band_bottom_percent": {"Ta 5d": 71, "O 2p": 14, "Ga 4s": 10, "Ga 4p": 1, "the rest": 5}, "shares_of_the_highest_filled_state_percent": {"O 2p": 99}, "shares_of_the_lowest_empty_state_percent": {"Ta 5d": 71, "Ga 4s": 13, "O 2p": 10, "the rest": 6}}, "ground_state": {"method": "r²SCAN", "program": "our DFT code", "energy_above_hull_meV_per_atom": 30, "magnetic_order": "none"}, "notes_on_the_results": {"notes": ["The remaining notes are on the crystal's structure and ground state.", "The crystal lies 30 meV per atom above another structure of this formula, one built by analogy with a form of InTaO₄, in space group P2/c."]}, "run_times": {"this_property": ["Our DFT code, r²SCAN single point with density of states (6 atoms, 288 k-points, 2,592-point k-mesh for the density of states): 13 s on 4 vCPUs (AMD EPYC)."]}}